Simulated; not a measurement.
{"formula": "Na2TlGdI6", "space_group": "C2", "property": "Mössbauer parameters", "of": {"nucleus": "155Gd"}, "method": {"name": "r²SCAN+rVV10", "program": "dft", "known_error": "In our tests its isomer shifts missed 17 measured ones by 0.02 mm/s on average, of a range of 0.7."}, "notes": ["The parameters are for atoms at rest. Velocities are for the γ ray of 86.5 keV. The coupling is eQVzz, for the ground level's tabulated quadrupole moment Q of +1270 mb (Stone, IAEA, INDC(NDS)-0833, 2021).", "The isomer shift is against a source in SmPd₃, from the density at the nucleus by a straight line that is fitted to the measured shifts of 17 sites. Thirteen of those sites are in closely related silicides, and none is in an oxide. In our tests on three metals, Vzz was 0.4 to 1.6 times the measured one.", "Spin–orbit coupling is left out, which can move the gradients at and beside Tl, Gd and I. In our tests it moved some heavy elements' by next to nothing, and Bi's in Bi₂Se₃ by over half.", "The gradients are those of the magnetic state, whose order, uneven filling of the orbitals or slight distortion can give a site a gradient or an asymmetry that the structure's symmetry forbids.", "The remaining notes are on the crystal's structure and ground state.", "Without spin–orbit coupling, the gap in r²SCAN+rVV10 of a halide of Tl or Pb is typically about 10% too narrow.", "With spin–orbit coupling a gap in r²SCAN+rVV10 is usually too narrow, so it needn't be nearer the real one than the gap without.", "r²SCAN+rVV10 can choose the wrong magnetic order, or give one to a crystal that really has none."], "caution": "The crystal's structure or ground state is in some doubt; see the notes after the results.", "values": {"sites": {"Gd": {"isomer_shift_mm_per_s": 0.53, "quadrupole_coupling_mm_per_s": 0.19, "Vzz_1e21_V_per_m2": 0.42, "asymmetry": 0.41, "Vzz_axis": "along b"}}}, "structure": {"cell": {"a": 7.771, "b": 13.581, "c": 8.348, "beta": 109.13}, "sites": [["Na", "2a", 0, 0, 0], ["Na", "2a", 0, 0.3379, 0], ["Tl", "2b", 0, 0.8397, 0.5], ["Gd", "2a", 0, 0.6711, 0], ["I", "4c", 0.2447, 0.829, 0.2256], ["I", "4c", 0.2373, 0.5122, 0.2253], ["I", "4c", 0.2444, 0.6672, 0.776]], "relaxed_in": "r²SCAN+rVV10", "starting_structure": "a calculated one, made by putting other elements into a structure from the Materials Project or the Crystallography Open Database and relaxing it with the learned potential PET-OMat"}, "ground_state": {"method": "r²SCAN+rVV10", "program": "dft", "energy_above_hull_meV_per_atom": 19, "magnetic_order": "ferromagnetic", "kind_of_order_is_decided_in_this_method": false}, "notes_on_the_results": {"notes": ["No hyperfine field is given, since in our tests at Eu and Gd its contact part was 3 to 8 times the whole measured field.", "The remaining notes are on the crystal's structure and ground state.", "The magnetic order is undecided, since the lowest states are too close to rank with confidence. The spins lie 7.8 Å or more apart and hardly couple, so they would be paramagnetic at all but the lowest temperatures."]}, "run_times": {"this_property": ["r²SCAN+rVV10 single point with electric field gradients (10 atoms, 100 k-points, spin-polarised): 82 s on 16 vCPUs (Intel Xeon)."]}}